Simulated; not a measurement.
{"formula": "Sc6Au5Sn", "space_group": "Immm", "property": "Mössbauer parameters", "of": {"nucleus": "119Sn"}, "method": {"name": "r²SCAN", "program": "dft", "known_error": "In our tests its isomer shifts missed 27 measured ones by 0.12 mm/s on average, and its splittings were typically a quarter off, and too large for tin(II)."}, "notes": ["The parameters are for atoms at rest. Velocities are for the γ ray of 23.87 keV. The splitting has the sign of eQVzz, for the excited level's tabulated quadrupole moment Q of −132 mb (Stone, IAEA, INDC(NDS)-0833, 2021).", "The isomer shift is against CaSnO₃ or SnO₂, from the density at the nucleus by a straight line that is fitted to the measured shifts of 27 sites. How well it ranks similar crystals hasn't been tested.", "Spin–orbit coupling is left out, which can move the gradients at and beside Au and Sn. In our tests it moved some heavy elements' by next to nothing, and Bi's in Bi₂Se₃ by over half."], "values": {"sites": {"Sn": {"isomer_shift_mm_per_s": 1.91, "quadrupole_splitting_mm_per_s": 0.29, "Vzz_1e21_V_per_m2": -3.5, "asymmetry": 0.04, "Vzz_axis": "along b"}}}, "structure": {"cell": {"a": 4.811, "b": 6.874, "c": 14.452}, "sites": [["Sc", "4g", 0, 0.2382, 0], ["Sc", "8l", 0, 0.2562, 0.3288], ["Au", "2b", 0, 0.5, 0.5], ["Au", "4i", 0, 0, 0.1655], ["Au", "4j", 0.5, 0, 0.3391], ["Sn", "2c", 0.5, 0.5, 0]], "relaxed_in": "r²SCAN", "starting_structure": "a calculated one from the Alexandria database"}, "ground_state": {"method": "r²SCAN", "program": "dft", "energy_above_hull_meV_per_atom": 33, "magnetic_order": "none"}, "notes_on_the_results": {"notes": ["By Löwdin's projections, Sn's valence shell holds 1.48 s and 3.56 p electrons, of which the p orbital along the axis of Vzz holds 1.19 electrons, and the two across it 1.19 each on average. These counts move charge from anions to cations, so they compare only between sites with like neighbours, and to about 0.03 electron. In our tests an imbalance of under 0.2 electron followed the gradient poorly. In a few test crystals an s electron was worth about +3.6 mm/s of shift, and a p electron −0.4."]}, "run_times": {"this_property": ["r²SCAN single point with electric field gradients, 2 runs (12 atoms): 12 s (432 k-points) and 20 s (960 k-points) on 16 vCPUs (AMD EPYC).", "r²SCAN single point (12 atoms, 432 k-points): 16 s on 16 vCPUs (AMD EPYC).", "Together these used 13 vCPU-minutes."]}}